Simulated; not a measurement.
{"series": "Pt(CH3)2(cod)* + H* → Pt(CH3)(cod)* + CH4* (cod is 1,5-cyclooctadiene, C8H12), on the clean faces of conductors", "what_changes": "the face", "about": "These values are gathered from the members' own records, and the series may have further members that aren't given here. A pair of members is compared in the methods that have both. The methods disagree on it if two put it in opposite orders, each by more than any stated margin, and it's otherwise too close to tell if one is within that margin. Signs are counted likewise. A percentage is null where the mean size is within the margin. Agreement between methods doesn't show that they're right.", "quantities": [{"quantity": "the reaction's energy, in eV", "methods_and_checks": ["Plane-wave PAW DFT. rev-vdW-DF2 made the structures and vibrations, from starts that learned potentials proposed, and r²SCAN+rVV10, optB88-vdW and RPBE are single points on those structures. optB88-vdW is close kin to rev-vdW-DF2, so their agreement shows little, and RPBE has no dispersion, so it binds large fragments too weakly. A star marks what is adsorbed. Each fragment is alone in its cell on a clean face, where a film that grows is crowded and rough. Energies are electronic, with no zero-point energy unless they say so. Against 9 binding energies of H, O and small molecules on Ru, Rh and Ir, derived from measurements, the mean absolute error was 0.33 eV (29% of the mean size) in rev-vdW-DF2, 0.49 (43%) in r²SCAN+rVV10, 0.33 (29%) in optB88-vdW and 0.29 (25%) in RPBE. In rev-vdW-DF2, all of them were too strong. RPBE's error is mostly that of NH₃ and two alkanes, which it binds too weakly or not at all. In rev-vdW-DF2, 7 differences between them of over 0.2 eV (0.61 on average) were 25% off, and 100% had the right sign. So rev-vdW-DF2 missed our pass mark (0.2 eV and 25%, with differences under 50% off and 85% right in sign). Trends between faces are barely tested. No measured case had a halogen, a precursor or a large ligand, or was on Mo or a compound. In all 26 whole reactions that were checked against tabulated enthalpies (of metal halides, carbonyls and RuO₄), all four methods put the way from the gaseous precursor to the film too far uphill, by a mean 1.6 to 1.9 eV a molecule (47% to 57% of the mean size). Their spread doesn't show this error, and how it's shared among the steps is unknown."], "members": [{"member": "Pt(111)", "rev-vdW-DF2": -0.48, "r²SCAN+rVV10": -0.34, "optB88-vdW": -0.57, "RPBE": -1.01}, {"member": "PtSi(011)", "rev-vdW-DF2": -0.35, "r²SCAN+rVV10": -0.23, "optB88-vdW": -0.34, "RPBE": -0.67}], "agreement": {"margin": 0.05, "all methods but RPBE": {"on_each_member's_sign": {"agree": 2, "disagree": 0}, "on_each_pair's_order": {"agree": 1, "disagree": 0}}, "all methods": {"on_each_member's_sign": {"agree": 2, "disagree": 0}, "on_each_pair's_order": {"agree": 1, "disagree": 0}}, "r²SCAN+rVV10 against rev-vdW-DF2": {"on_each_member's_sign": {"agree": 2, "disagree": 0}, "on_each_pair's_order": {"agree": 1, "disagree": 0}, "mean_difference": 0.13, "mean_absolute_difference_as_percent_of_the_mean_size": 31.3, "mean_absolute_difference_in_changes_between_members_as_percent_of_their_mean_size": 15.4}, "optB88-vdW against rev-vdW-DF2": {"on_each_member's_sign": {"agree": 2, "disagree": 0}, "on_each_pair's_order": {"agree": 1, "disagree": 0}, "mean_difference": -0.04, "mean_absolute_difference_as_percent_of_the_mean_size": 12.0, "mean_absolute_difference_in_changes_between_members_as_percent_of_their_mean_size": 76.9}, "RPBE against rev-vdW-DF2": {"on_each_member's_sign": {"agree": 2, "disagree": 0}, "on_each_pair's_order": {"agree": 1, "disagree": 0}, "mean_difference": -0.425, "mean_absolute_difference_as_percent_of_the_mean_size": 102.4, "mean_absolute_difference_in_changes_between_members_as_percent_of_their_mean_size": 161.5}}}, {"quantity": "the barrier, as the rise from the reactants to the highest of them, the top and the products, in eV", "methods_and_checks": ["Plane-wave PAW DFT. rev-vdW-DF2 made the structures and vibrations, from starts that learned potentials proposed, and r²SCAN+rVV10, optB88-vdW and RPBE are single points on those structures. optB88-vdW is close kin to rev-vdW-DF2, so their agreement shows little, and RPBE has no dispersion, so it binds large fragments too weakly. A star marks what is adsorbed. Each fragment is alone in its cell on a clean face, where a film that grows is crowded and rough. Energies are electronic, with no zero-point energy unless they say so. Against 15 barriers of small molecules on Ru, Rh, Ir and NiAl, derived from measurements (three are those of functionals that match molecular beams, one of them RPBE), the mean absolute error was 0.41 eV (46% of the mean size) in rev-vdW-DF2, 0.50 (55%) in r²SCAN+rVV10, 0.35 (39%) in optB88-vdW and 0.16 (18%) in RPBE. On average rev-vdW-DF2 put the 7 from the gas 0.56 eV (77%) too low, the 5 splittings on the surface 0.29 eV (31%) too low and the 3 recombinations 0.28 eV (22%) too high. In rev-vdW-DF2, 29 differences between them of over 0.2 eV (0.87 on average) were 58% off, and 86% had the right sign. So rev-vdW-DF2 missed our pass mark (0.2 eV and 25%, with differences under 50% off and 85% right in sign). RPBE met it. Trends between faces are barely tested. No measured case had a halogen, a precursor or a large ligand, or was on Mo or a silicide. In all 26 whole reactions that were checked against tabulated enthalpies (of metal halides, carbonyls and RuO₄), all four methods put the way from the gaseous precursor to the film too far uphill, by a mean 1.6 to 1.9 eV a molecule (47% to 57% of the mean size). Their spread doesn't show this error, and how it's shared among the steps is unknown."], "members": [{"member": "Pt(111)", "rev-vdW-DF2": 0.82, "r²SCAN+rVV10": 0.91, "optB88-vdW": 0.82, "RPBE": 0.77}, {"member": "PtSi(011)", "rev-vdW-DF2": 0.81, "r²SCAN+rVV10": 0.99, "optB88-vdW": 0.9, "RPBE": 0.97}], "agreement": {"margin": 0.05, "all methods but RPBE": {"on_each_member's_sign": {"agree": 2, "disagree": 0}, "on_each_pair's_order": {"agree": 0, "disagree": 0, "too_close_to_tell": 1}}, "all methods": {"on_each_member's_sign": {"agree": 2, "disagree": 0}, "on_each_pair's_order": {"agree": 0, "disagree": 0, "too_close_to_tell": 1}}, "r²SCAN+rVV10 against rev-vdW-DF2": {"on_each_member's_sign": {"agree": 2, "disagree": 0}, "on_each_pair's_order": {"agree": 0, "disagree": 0, "too_close_to_tell": 1}, "mean_difference": 0.135, "mean_absolute_difference_as_percent_of_the_mean_size": 16.6, "mean_absolute_difference_in_changes_between_members_as_percent_of_their_mean_size": null}, "optB88-vdW against rev-vdW-DF2": {"on_each_member's_sign": {"agree": 2, "disagree": 0}, "on_each_pair's_order": {"agree": 0, "disagree": 0, "too_close_to_tell": 1}, "mean_difference": 0.045, "mean_absolute_difference_as_percent_of_the_mean_size": 5.5, "mean_absolute_difference_in_changes_between_members_as_percent_of_their_mean_size": null}, "RPBE against rev-vdW-DF2": {"on_each_member's_sign": {"agree": 2, "disagree": 0}, "on_each_pair's_order": {"agree": 0, "disagree": 0, "too_close_to_tell": 1}, "mean_difference": 0.055, "mean_absolute_difference_as_percent_of_the_mean_size": 12.9, "mean_absolute_difference_in_changes_between_members_as_percent_of_their_mean_size": null}}}]}